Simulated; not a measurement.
{"formula": "La2WO6", "space_group": "P2_12_12_1", "property": "point defect", "of": {"defect": "interstitial O"}, "method": {"name": "r²SCAN supercell at one k-point, searched from several starting structures in PBEsol, relaxed in VASP, given its energies by single points in our DFT code, corrected for its size, and set against HSE06's band edges", "program": "VASP 6.6.1 for the supercells' structures, with our DFT code for their energies, our DFT code for the band edges and the permittivity, and pydefect 0.10.1 for the correction", "known_error": "This sort of defect wasn't checked systematically, but donors' levels deeper than 0.1 eV were 0.4 eV from measured ones on average, and anion vacancies' 0.6 eV; formation energies were 0.5 eV off for Schottky and Frenkel pairs, nearly all in halides, and a like calculation of neutral oxygen vacancies was 0.8 eV off. All those tests but the oxygen vacancies' had VASP's energies for the supercells, and not our DFT code's. The cells weren't relaxed again in our DFT code, which would usually change the energies only slightly."}, "notes": ["Charges from +4 to −2 were calculated, in a supercell of 144 atoms whose images lie 12.8 Å apart. There, at one mean-value k-point, away from Γ, VASP relaxed 23 defect structures with PBEsol, and then, with r²SCAN, the best at each charge that the defect held. A relaxation stops, often at its first step in the second functional, once it is predicted to gain under 4 meV more in the first or 8 meV in the second, and that gain is counted. One that runs out of steps may have up to 50 meV left. The size correction (after Kumagai and Oba) uses a static permittivity of 28 to 48 by axis.", "Only its likeliest places were calculated, so a lower one may have been missed. Only the nearest neighbours are listed, so longer bonds may be left out. In such a compound of W, HSE06's gap may be too wide as well as too narrow, and the levels' depths err with it. The edges' error also passes into the formation energies of charged states, and of those with a shallow or localised carrier.", "The remaining notes are on the crystal's structure and ground state.", "In a wide-gap oxide of Ti, V, Nb, Ta, Mo or W, the gap in r²SCAN is typically 0 to 15% below the measured edge of absorption, by our tests."], "caution": "Some of these results are doubtful; see the notes after them.", "structure": {"cell": {"a": 7.517, "b": 10.39, "c": 12.809}, "sites": [["La", "4a", 0.02, 0.2229, 0.4131], ["La", "4a", 0.0676, 0.0844, 0.9154], ["La", "4a", 0.2367, 0.0476, 0.1739], ["La", "4a", 0.2387, 0.5544, 0.3657], ["W", "4a", 0.0353, 0.3778, 0.1308], ["W", "4a", 0.051, 0.7287, 0.819], ["O", "4a", 0.0011, 0.2928, 0.8162], ["O", "4a", 0.0227, 0.5576, 0.7701], ["O", "4a", 0.0256, 0.2033, 0.081], ["O", "4a", 0.0286, 0.9433, 0.0704], ["O", "4a", 0.0496, 0.5451, 0.2069], ["O", "4a", 0.0986, 0.9474, 0.4814], ["O", "4a", 0.1514, 0.2485, 0.6107], ["O", "4a", 0.1746, 0.6571, 0.9351], ["O", "4a", 0.1747, 0.3042, 0.2485], ["O", "4a", 0.1768, 0.8821, 0.8505], ["O", "4a", 0.1788, 0.8518, 0.2943], ["O", "4a", 0.2509, 0.5897, 0.5556]], "relaxed_in": "r²SCAN", "starting_structure": "a calculated one from the Materials Project"}, "values": {"host_band_gap_eV": 4.75, "stable_charges": [2, 0, -2], "further_charges_may_be_stable": true, "transition_levels": [{"charges": "+2/0", "above_valence_band_eV": 1.31, "below_conduction_band_eV": 3.44}, {"charges": "0/-2", "above_valence_band_eV": 2.41, "below_conduction_band_eV": 2.34}], "formation_energy_with_fermi_level_at_valence_band_top_eV": {"+2": -0.75, "+1": 0.64, "0": 1.87, "-2": 6.68}, "formation_energy_with_fermi_level_in_mid_gap_eV": 1.87, "growth_for_these_energies": {"favours_the_defect": "most", "chemical_potentials_from_elements_at_0_K_eV": {"O": -1.1}, "in_equilibrium_with": ["O₂ gas at 1000 K and 1 bar"]}, "opposite_growth": {"chemical_potentials_from_elements_at_0_K_eV": {"O": -3.61}, "in_equilibrium_with": ["elemental W", "solid La₆WO₁₂ from the Materials Project"], "adds_to_formation_energy_eV": 2.51}}, "ground_state": {"method": "r²SCAN", "program": "our DFT code", "energy_above_hull_meV_per_atom": 7, "magnetic_order": "none"}, "notes_on_the_results": {"notes": ["Aligned by the mean electrostatic potential, HSE06's valence-band top lies 0.69 eV below r²SCAN's, and its conduction-band bottom 0.43 eV above r²SCAN's, whose gap is 3.63 eV with the supercell's settings. These values leave out spin–orbit coupling, which narrows the ground state's gap by 0.09 eV. Unless it is said below, a deep level stays put while those edges move, so its depth changes by that edge's shift.", "The formation energies and levels are from single points in our DFT code with r²SCAN, at the same k-point, on the structures that VASP relaxed: the perfect cell's and the defect's at charges of +4, +3, +2, +1, 0, −1 and −2, and also as the trapped hole distorts it. The elements' energies are our DFT code's too, as the chemical potentials are. The structures, the spins, the orbitals that decide which states count and the relaxation that follows a capture are VASP's. So are r²SCAN's own gap and band edges above.", "The level (+2/0) takes more than one electron at once, but there the charge +1 lies 0.08 eV higher, so near that a negative U isn't shown. The level (0/−2) takes more than one electron at once (negative U), and there the charge −1 lies 0.26 eV higher with its hole self-trapped (and its self-interaction taken out).", "At a charge of −2, it has 1 W at 2.00 Å, 3 La at 2.38 to 2.84 Å and 2 O at 2.38 to 2.40 Å, and one O atom has moved 1.2 Å away from it. At a charge of 0, it has 1 O at 1.48 Å, and one O atom has moved 0.8 Å away from it. At a charge of +2, it has 2 O at 1.49 Å. At a charge of +4, it has 2 O at 1.43 to 1.51 Å, and one O atom has moved 1.3 Å off its site.", "From its element at 0 K, whatever else that would form, it costs 1.10 eV less.", "The following capture's numbers are only for information, and aren't settled, since one of its two states is never stable. At a charge of −1 the defect can capture an electron from the conduction-band bottom, which frees 2.59 eV. The atoms then move, by 6.6 amu^½ Å in mass-weighted distance, and give 1.21 eV to phonons, so the emission peaks at 1.38 eV. Of that relaxation, 0.30 eV is the correction for the cell's size, mostly for the ions' polarisation beyond it. The motion and its forces are only those within the cell. By the forces that set off that motion, the phonons' mean energy is 62 meV, and so the Huang–Rhys factor is 20. That makes the band 0.65 eV wide at half its height in the cold, and 0.71 eV at 300 K. The two states' parabolas cross 0.39 eV up, which is the classical barrier to capture without light. Any error in HSE06's gap passes into these energies. This capture is at the level (−1/−2), 2.15 eV above the valence-band top and 2.59 eV below the conduction-band bottom. That isn't among the levels above, since the state at a charge of −1 misses being stable by 0.26 eV where it comes nearest. In that state the hole traps itself. It is shared by two O, which close from 2.38 to 2.07 Å and hold 43% and 31% of its orbital.", "At a charge of +4, but for the move of the valence-band top to HSE06's, holes are bound hardly more deeply than in the perfect crystal, if at all, and may lie on the host. So that charge isn't counted. Whether a charge more positive than +2 is stable isn't known, since that turns on an energy that this method can't give.", "These numbers aren't settled, and are only for information. With the Fermi level at the valence-band top, the formation energy came out at −2.85 eV at a charge of +4 and −1.48 eV at +3. Counted from the valence-band top, the runs put the level (+4/+2) at 1.05 eV.", "With the Fermi level at the valence-band top, the formation energy is 4.53 eV at a charge of −1. By these runs that charge is never stable.", "O₂ is taken as no richer than at 1000 K and 1 bar, and all else is at 0 K. With the Fermi level less than 0.37 eV above the valence-band top, or less than 1.40 eV below the conduction-band bottom, its energy is below zero, so it would form until it had pushed the Fermi level back.", "The remaining notes are on the crystal's structure and ground state.", "The crystal lies 7 meV per atom above another structure of this formula, one from the Materials Project in space group P2_12_12_1 too but with its atoms arranged differently."]}, "run_times": {"this_property": ["Our DFT code, r²SCAN single point (72 atoms, 12 k-points): 78 s on 4 vCPUs (Intel Xeon Platinum 8259CL).", "Our DFT code, HSE06 single point with band energies (72 atoms, 4 k-points, bands at 5 k-points): 13 min on 32 vCPUs (AMD EPYC).", "Our DFT code, r²SCAN single point with band energies (72 atoms, 24 k-points, bands at 4 k-points): 2.6 min on 4 vCPUs (Intel Xeon 6975P-C).", "Our DFT code, r²SCAN DFPT Γ-point phonons, permittivity and Born charges with their ground state (72 atoms, 12 k-points, further k-points of its own for the field's response): 10 min on 16 vCPUs (AMD EPYC).", "pydefect, finite-size charge corrections, 34 runs: 2 to 6 s each on 4 vCPUs, summing to 96 s.", "Our DFT code, r²SCAN single point, 9 runs (1 k-point): from 1.7 min (145 atoms, charged cell) to 6.3 min (145 atoms, spin-polarised, charged cell) on 4 vCPUs (Intel Xeon), summing to 29 min.", "Our DFT code, r²SCAN single point with band energies (72 atoms, 24 k-points, bands at 12 k-points): 2.9 min on 4 vCPUs (Intel Xeon).", "Its runs, timed or not, include those on the perfect crystal, and any on an element, but not those behind its hull of competing phases."]}}